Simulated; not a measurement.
{"formula": "Ba3(VO)2(PO4)4", "space_group": "P-1", "property": "point defect", "of": {"defect": "W on V's site"}, "method": {"name": "r²SCAN supercell at one k-point, searched from several starting structures in PBEsol, relaxed in VASP, given its energies by single points in our DFT code, corrected for its size, and set against HSE06's band edges", "program": "VASP 6.6.1 for the supercells' structures, with our DFT code for their energies, our DFT code for the band edges and the permittivity, and pydefect 0.10.1 for the correction", "known_error": "Twenty donors' levels were 0.15 eV from measured ones on average, but the seven deeper than 0.1 eV were 0.4 off and the worst 1.4; formation energies were 0.5 eV off for Schottky and Frenkel pairs, nearly all in halides, and a like calculation of neutral oxygen vacancies was 0.8 eV off. All those tests but the oxygen vacancies' had VASP's energies for the supercells, and not our DFT code's. The cells weren't relaxed again in our DFT code, which would usually change the energies only slightly. A capture's relaxation and emission peak are more sensitive to that."}, "notes": ["Charges from +1 to −1 were calculated, in a supercell of 81 atoms whose images lie 10.8 Å apart. There, at one mean-value k-point, away from Γ, VASP relaxed ten defect structures with PBEsol, and then, with r²SCAN, the best at each charge that the defect held. A relaxation stops, often at its first step in the second functional, once it is predicted to gain under 4 meV more in the first or 8 meV in the second, and that gain is counted. One that runs out of steps may have up to 50 meV left. The size correction (after Kumagai and Oba) uses a static permittivity of 8.5 to 15.4 by axis.", "Only the nearest neighbours are listed, so longer bonds may be left out. In such a compound of V, HSE06's gap may be too wide as well as too narrow, and the levels' depths err with it. The edges' error also passes into the formation energies of charged states, and of those with a shallow or localised carrier.", "Spin–orbit coupling is left out, though it is strong in the 5d shell of W, so any level or spin that involves that shell is less sure.", "The remaining notes are on the crystal's structure and ground state.", "The gap in r²SCAN is typically 20 to 30% too narrow, by our tests."], "caution": "Some of these results are doubtful; see the notes after them.", "values": {"host_band_gap_eV": 3.22, "stable_charges": [1, 0], "further_charges_may_be_stable": true, "transition_levels": [{"charges": "+1/0", "above_valence_band_eV": 2.21, "below_conduction_band_eV": 1.01, "kind": "electron localised at the defect"}], "formation_energy_with_fermi_level_at_valence_band_top_eV": {"+1": -2.1, "0": 0.11}, "formation_energy_with_fermi_level_in_mid_gap_eV": -0.5, "growth_for_these_energies": {"chemical_potentials_from_elements_at_0_K_eV": {"W": -6.28, "V": -6.36}, "in_equilibrium_with": ["solid Ba₂P₂O₇ from the Materials Project", "solid BaVO₂(PO₄) from the Materials Project", "solid WO₃ from the Materials Project", "solid BaV(PO₄)₂ from OQMD"]}, "unpaired_electrons": {"+1": 0, "0": 1}, "capture_of_a_carrier": {"charge_before": 0, "captures": "hole", "zero_phonon_line_eV": 2.21, "relaxation_energy_eV": 0.78, "mean_phonon_energy_meV": 100, "huang_rhys_factor": 7.8, "classical_barrier_to_nonradiative_capture_eV": 0.66, "emission_peak_if_radiative_eV": 1.44, "emission_width_at_300_K_eV": 0.67}}, "structure": {"cell": {"a": 4.747, "b": 8.826, "c": 9.494, "alpha": 89.07, "beta": 77.82, "gamma": 79.05}, "sites": [["Ba", "1a", 0, 0, 0], ["Ba", "2i", 0.421, 0.7863, 0.412], ["V", "2i", 0.2522, 0.5998, 0.7682], ["P", "2i", 0.1906, 0.6288, 0.1348], ["P", "2i", 0.2879, 0.1492, 0.2873], ["O", "2i", -0.0031, 0.7548, 0.2378], ["O", "2i", 0.0055, 0.2041, 0.2263], ["O", "2i", 0.0543, 0.4826, 0.1317], ["O", "2i", 0.2042, 0.1006, 0.4431], ["O", "2i", 0.2399, 0.5433, 0.6098], ["O", "2i", 0.2689, 0.6865, 0.9831], ["O", "2i", 0.4417, 0.2886, 0.2932], ["O", "2i", 0.4748, 0.575, 0.1959], ["O", "2i", 0.4717, 0.0162, 0.1895]], "relaxed_in": "r²SCAN", "starting_structure": "a guess, made by putting other elements into another crystal's structure, and relaxing or resizing it with learned potentials"}, "ground_state": {"method": "r²SCAN", "program": "our DFT code", "energy_above_hull_meV_per_atom": 0, "magnetic_order": "none"}, "notes_on_the_results": {"notes": ["Aligned by the mean electrostatic potential, HSE06's valence-band top lies 0.78 eV below r²SCAN's, and its conduction-band bottom 0.48 eV above r²SCAN's, whose gap is 1.95 eV with the supercell's settings. Unless it is said below, a deep level stays put while those edges move, so its depth changes by that edge's shift.", "The formation energies and levels are from single points in our DFT code with r²SCAN, at the same k-point, on the structures that VASP relaxed: the perfect cell's and the defect's at a charge of +1, and also as the trapped electron distorts it. The elements' energies are our DFT code's too, as the chemical potentials are. The structures, the spins, the orbitals that decide which states count and the relaxation that follows a capture are VASP's. So are r²SCAN's own gap and band edges above, and the energy by which the perfect crystal traps a carrier, which therefore compares only roughly with the energies here.", "At the level (+1/0) the electron is localised on a single V (one with 6 O neighbours). Its energy is taken from the orbital that it fills, in the distorted cell with that orbital empty, since r²SCAN would spread it out, and moves with the conduction-band bottom from r²SCAN to HSE06. It isn't known whether the defect can turn negative, since no starting structure put a second electron into the first one's distortion.", "At a charge of +1, it has 6 O at 1.73 to 2.11 Å, where V had 6 O at 1.61 to 2.21 Å. At a charge of 0 the defect has the localised electron. 82% of its orbital is on one V. The V's 6 bonds to O, of 1.63 to 2.17 Å, lengthen by between 0.01 and 0.06 Å.", "By these energies the crystal can't form from O₂ at 1000 K and 1 bar (−1.10 eV for O), so the growth that needs the least of that gas is taken, whether or not it is the best.", "At a charge of 0 the defect can capture a hole from the valence-band top, which frees 2.21 eV. The atoms then move, by 1.8 amu^½ Å in mass-weighted distance, and give 0.78 eV to phonons, so the emission peaks at 1.44 eV. Of that relaxation, 0.36 eV is the correction for the cell's size, mostly for the ions' polarisation beyond it. The motion and its forces are only those within the cell. By the forces that set off that motion, the phonons' mean energy is 100 meV, and so the Huang–Rhys factor is 7.8. That makes the band 0.65 eV wide at half its height in the cold, and 0.67 eV at 300 K. The two states' parabolas cross 0.66 eV up, which is the classical barrier to capture without light. Any error in HSE06's gap passes into these energies. Stiff modes rule the phonons' mean energy, so the Huang–Rhys factor is a lower bound. This isn't the light of a transition within W's own d or f shells, which wasn't calculated. The hole is taken from its band's edge, though by this method it first traps itself in this crystal, by 0.83 eV, which would lower the zero-phonon line by as much. In our tests in GaN, this method's emission peaks were 0.15 to 0.9 eV too low.", "Where W has a partly filled d or f shell, its levels are less sure, since r²SCAN misplaces such a shell. At a charge of −1 the extra electrons spread widely from each of the search's usual starting structures that settled in PBEsol, whose conduction band lies too low. So four distorted starting structures were relaxed again at a k-point where that band lies 0.09 eV higher. None gave a settled structure with those electrons localised in the gap. A DX centre isn't ruled out.", "By this method an electron also traps itself in the perfect crystal, by 0.70 eV, so no more than the rest of its depth binds it to the defect.", "With the Fermi level less than 2.10 eV above the valence-band top its energy is below zero, so it would form until it had pushed the Fermi level back."]}, "run_times": {"this_property": ["Our DFT code, r²SCAN single point (27 atoms, 36 k-points): 8 s on 16 vCPUs (Intel Xeon).", "Our DFT code, HSE06 single point with band energies (27 atoms, 36 k-points, bands at 3 k-points): 7.8 min on 32 vCPUs (Intel Xeon).", "Our DFT code, r²SCAN single point with band energies (27 atoms, 63 k-points, bands at 4 k-points): 11 s on 16 vCPUs (Intel Xeon).", "Our DFT code, r²SCAN DFPT Γ-point phonons, permittivity and Born charges with their ground state (27 atoms, 48 k-points, further k-points of its own for the field's response): 2.3 min on 16 vCPUs (Intel Xeon).", "pydefect, finite-size charge corrections, 18 runs: 2 to 4 s each on 4 vCPUs, summing to 41 s.", "Our DFT code, r²SCAN single point, 3 runs (81 atoms, 1 k-point): from 16 s to 52 s (both of those: charged cell) on 4 vCPUs (Intel Xeon), summing to 88 s.", "Our DFT code, r²SCAN single point with band energies (27 atoms, 63 k-points, bands at 13 k-points): 43 s on 4 vCPUs (Intel Xeon).", "Its runs, timed or not, include those on the perfect crystal, and any on an element, but not those behind its hull of competing phases."]}}